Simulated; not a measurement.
{"formula": "Ti5Cu", "space_group": "P-62m", "property": "orbital make-up of the electronic states", "method": {"name": "r²SCAN, with Löwdin's projections of the states", "program": "our DFT code", "known_error": "In our tests on 61 crystals, our DFT code and VASP agreed within 0.05 eV on a centre and 1 point on a share nine times in ten, but another choice of orbitals often changes a share by 10 to 60% of itself, and typically moves a centre by 0.1 eV, or by 0.3 for an early metal's d and 0.7 for a metal's p."}, "notes": ["Our DFT code projects the states on free atoms' orbitals, made orthogonal by Löwdin's method, and our own script averages over energy, so counts and shares are approximate.", "A shell's centre is the mean energy of the middle 80% of its filled states, over all its element's atoms, and its marks are the means around their 10% and 90% points. Its count includes its share of the bonds, so a formally empty shell has one too.", "Energies are from the Fermi level, and states are counted down to −12 eV, or −17 for Ti 3d. A shell may have gaps between its marks, so its centre is a mean and needn't be a level. Weight in a distant band can pull a mark far out, and the centre too.", "Densities of states are of both spins, and are converged to about 5%, except beside narrow peaks and in dips. Those at the Fermi level are averaged over about 0.1 eV, so beside a steep edge they take in its tail.", "The rest of the states lies in shells that aren't named, such as most elements' outer s, or in no orbital, as between the atoms. Most metals' empty p shells aren't projected on, so their neighbours' counts and shares take in part of that weight.", "The remaining notes are on the crystal's structure and ground state.", "r²SCAN can give a metal moments that are too large, or that the real one lacks, and can choose the wrong order."], "caution": "The crystal's structure or ground state is in some doubt; see the notes after the results.", "values": {"filled_shells": {"Ti 3d": {"electrons_per_atom": 3.0, "centre_eV": -1.28, "lower_mark_eV": -3.1, "upper_mark_eV": -0.3}, "Cu 3d": {"electrons_per_atom": 9.6, "centre_eV": -3.22, "lower_mark_eV": -3.6, "upper_mark_eV": -2.1}}, "states_at_the_fermi_level_per_eV_per_atom": 1.12, "mean_states_per_eV_per_atom_in_ranges_from_the_fermi_level": {"−1.5 to 0 eV": 1.23, "−0.3 to 0 eV": 0.98, "0 to 0.3 eV": 1.14, "0 to 1.5 eV": 1.44}, "shares_at_the_fermi_level_percent": {"Ti 3d": 86, "Cu 3d": 3, "the rest": 11}, "states_at_the_fermi_level_per_eV_per_atom_of_its_element": {"Ti 3d": 1.16, "Cu 3d": 0.17}}, "structure": {"cell": {"a": 4.932, "c": 4.632}, "sites": [["Ti", "2c", "1/3", "2/3", 0], ["Ti", "3g", 0.3162, 0, 0.5], ["Cu", "1a", 0, 0, 0]], "relaxed_in": "r²SCAN", "starting_structure": "a calculated one from the Open Quantum Materials Database"}, "ground_state": {"method": "r²SCAN", "program": "our DFT code", "energy_above_hull_meV_per_atom": 132, "magnetic_order": "ferromagnetic", "kind_of_order_is_decided_in_this_method": false}, "notes_on_the_results": {"notes": ["Within 1.5 eV of the Fermi level the density of states, per eV and atom and averaged over about 0.1 eV, is highest (1.87) at −0.65 eV. Within 1.5 eV of the Fermi level it is lowest (0.83) at −1.15 eV.", "The remaining notes are on the crystal's structure and ground state.", "The magnetic order is undecided, since the lowest states are too close to rank with confidence."]}, "run_times": {"this_property": ["Our DFT code, r²SCAN single point with density of states (6 atoms, 8×8×8 k-mesh, 3,150-point k-mesh for the density of states, spin-polarised): 47 s on 16 vCPUs (Intel Xeon)."]}}